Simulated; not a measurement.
{"formula": "CsErS2", "space_group": "P6_3/mmc", "property": "barrier to an atom's migration", "of": {"atom": "S", "mechanism": "interstitial", "path": "the easiest"}, "method": {"name": "HSE06 in a supercell, on paths from nudged elastic bands in the learned potential PET-OMat", "program": "Our DFT code, with UPET 0.3.1 and ASE 3.30 for the paths", "known_error": "In our tests on 21 barriers of charged defects in insulators, nearly all of them vacancies, HSE06 missed the measured one by 0.16 eV on average and was too low in 17, where r²SCAN missed by 0.13 eV; none of those defects was neutral."}, "notes": ["The barrier is the least energy, above the lowest form of one isolated interstitial, at which the hops that were found join into an endless path. The energy to make the interstitial, its binding to other defects, and zero-point motion are left out.", "The supercell has 72 atoms and repeats every 12.0 Å, with the crystal's lattice held. The supercell is neutral, but its interstitial may pass charge to the crystal's bands, and a real one may be charged. The lattice is r²SCAN+rVV10's, and HSE06's own could give another barrier. Nothing is added to HSE06 for the dispersion forces that the ground state's method has.", "Each energy has its own size correction, for the strain between the defect and its periodic copies, which the potential finds in a cell of 216 atoms.", "HSE06 samples the supercell's whole zone with one special k-point.", "The search follows a limited number of forms and hops, and can miss a lower path.", "Fixed settings of the search for hops, unless a run says otherwise: BFGS relaxes the defect's forms to 0.015 eV/Å or for 150 steps, whichever comes first. Each hop is first relaxed halfway along, in up to 5 of the roomiest ways past the atoms in between. Only hops that may bear on a barrier, and a few more, get a band, by one of those ways. Another way gets one only if its middle lies below that band's top, so a lower way can be missed. A band starts with 5 to 9 images between its ends, and has springs of 1 eV/Å² and the improved tangent. FIRE moves it to 0.3 eV/Å or for 25 steps, and then, with its top image climbing and looser limits for the others, to 0.04 eV/Å or for 80 steps. A band that passes a resting place is split there. A top image that hasn't settled is then moved on its own, by BFGS. A hop is given up if its ends relax to other places, if over 0.12 eV/Å is left on its top image, or if an atom jumps over 2.2 Å between images. In a larger cell BFGS relaxes each form and saddle to 0.01 eV/Å or for 110 steps, with a saddle kept from moving along its unstable mode, or along its band if none is found. It counts as lost there if its fastest atom's distance to one of its 4 nearest neighbours changes by over 0.3 Å. Any band still running 120 minutes into the search is stopped, and so is any relaxation at 180 minutes.", "Fixed settings of the denser bands in PET-OMat: up to 12 hops that still have no saddle, and may decide the easiest path or the barrier that was asked for, get such bands from two starts, and keep the lower. Those have 7 to 35 images between their ends, whatever number the run has set, and springs of 5 eV/Å². FIRE moves them whole for up to 250 steps, and only then do their top images climb, by BFGS. They are given up 220 minutes into the search, and in this potential the search's other two limits on time are 180 minutes longer than usual.", "Fixed settings of DFT's correction of a hop: it takes up to 10 quasi-Newton steps, which start from the potential's force constants and move no atom over 0.2 Å. They end once the next is predicted to change the energy by under 0.02 eV, or 0.06 after the last that is allowed, and that change is added. A saddle whose first forces reach 0.15 eV/Å (rms) is also tested by a step off it, if any step is left. HSE06 takes its own such steps after the semilocal functional's, from that one's geometry and force constants wherever it has settled the cell.", "The remaining notes are on the crystal's structure and ground state.", "Er is calculated as trivalent, with its 4f electrons held in the core, so their moment and levels are left out. Its PAW file is pslibrary's, regenerated with an added f projector that was set by agreement with VASP.", "The gap in r²SCAN+rVV10 is usually too narrow, but the 4f levels that are left out, above all Pr's and Tb's, can really lie inside a wide gap, and make the real one narrower still."], "caution": "Some of these results are doubtful; see the notes after them.", "values": {"barrier_eV": 0.45, "path_crosses_the_crystal": "in the ab plane", "hops_calculated_in_DFT": [{"between": "form A and form A", "atoms_move_by_Å": [1.93, 1.08, 1.08], "saddle_above_the_lowest_form_eV": 0.45}], "neighbours_of_the_atom_that_moves_farthest": {"at_the_limiting_saddle": "1 Er at 2.50 Å, 1 Cs at 3.00 Å and 2 S at 2.33 to 2.38 Å", "nearest_other_atom_there": "S at 3.49 Å", "nearest_Er_there_had_they_not_moved": "2.13 Å"}, "size_correction_in_the_barrier_eV": 0.0, "by_the_learned_potential_alone": {"barrier_eV": 0.38, "energies_along_the_limiting_hop_without_size_correction_eV": [0.0, 0.08, 0.24, 0.38, 0.27, 0.1, 0.0], "limiting_hop_bows_by_Å": 0.2}}, "structure": {"cell": {"a": 4.014, "c": 15.987}, "sites": [["Cs", "2c", "1/3", "2/3", 0.25], ["Er", "2a", 0, 0, 0], ["S", "4f", "1/3", "2/3", 0.5909]], "relaxed_in": "r²SCAN+rVV10", "starting_structure": "a calculated one from the Open Quantum Materials Database"}, "ground_state": {"method": "r²SCAN+rVV10", "program": "our DFT code", "energy_above_hull_meV_per_atom": 0, "magnetic_order_without_4f_moments": "none"}, "notes_on_the_results": {"notes": ["The potential's own figures, the hops' lengths, the neighbours at the saddle and the size corrections come from structures that the learned potential PET-OMat relaxed and DFT didn't. The potential was trained on PBE.", "As the potential relaxes it, without DFT, the interstitial can rest in several forms. Form A is a pair of S atoms 2.09 Å apart, in place of one on a site of S. Form B, which is 0.32 eV higher, is at (0.39, 0.19, 0.15), with 1 Er at 2.69 Å, 3 Cs at 3.04 to 3.46 Å and 1 S at 2.04 Å.", "For the interstitial and the saddle, DFT's energy is that of a structure which the potential relaxed and DFT didn't, since DFT's forces on it were already small. The path that was followed crosses the crystal along a, or along a like direction in a separate row. With other hops, which only the potential followed here and puts no higher than the limiting one, a path crosses the crystal in the ab plane.", "For comparison, r²SCAN+rVV10 by our DFT code puts the limiting saddle 0.39 eV above the same form of the interstitial, with the same correction for the cell's size, where HSE06 has 0.45. r²SCAN+rVV10's forces were already small for the interstitial and the saddle, which it left as the potential had relaxed them.", "The interstitial and the saddle were both started with a spin, and ended with none.", "On the interstitial and the saddle as the potential had relaxed them, HSE06 found forces of 0.06 and 0.04 eV/Å (rms), for which the change from relaxing, under 0.02 eV, was only estimated.", "Of 40 candidate hops, the potential has a finished band for 33. The search dropped 4 of the 40 beforehand, for lying over about 5 eV halfway or for sliding to another resting place. With no correction for the cell's size, it has the limiting hop's top at 0.38 eV. The lowest hops that this calculation left to the potential are one from form A to form A, in which the interstitial only turns in place, 2 atoms moving by 1.18 and 0.90 Å, with its top at 0.35 eV; one from form A to form B, in which 2 atoms move together, by 1.08 and 0.94 Å, at 0.38 eV; one from form A to form B, in which 2 atoms move together, by 3.87 and 1.08 Å, at 1.05 eV. Those with no finished band include one from form A to form B, in which 2 atoms move, by 3.50 and 1.08 Å, whose roughly relaxed middle lies at 0.75 eV.", "HSE06's barrier was sought only for the easiest path. In the semilocal functional, the easiest path takes 0.39 eV, and joining hops into one network in all three directions takes 0.90 eV, by a calculation that rests partly on structures which only the potential relaxed.", "For such a defect a potential can be much farther from DFT than for a simple ion in a salt. To the potential this lattice is squeezed, with a mean pressure of 1.4 GPa, which can shift its own values.", "In the supercell the potential has 0.38 eV for the saddle that limits its own easiest path, and on the same structures, with no atom moved, a second potential, MACE-MPA-0, has 0.43 eV."]}, "run_times": {"this_property": ["Our DFT code, HSE06 single point, 3 runs: from 34 s (8 atoms, 50 k-points) to 19 min (73 atoms, 1 k-point, spin-polarised) on 16 vCPUs, summing to 30 min.", "Our DFT code, r²SCAN+rVV10 single point (8 atoms, 50 k-points): 7 s on 4 vCPUs (Intel Xeon).", "Our DFT code, r²SCAN+rVV10 single point, 2 runs (73 atoms, 1 k-point, spin-polarised): 20 to 37 s each on 16 vCPUs.", "The learned potential PET-OMat, relaxations and nudged elastic bands for an interstitial's hops, then single points of the smaller cell in MACE-MPA-0 (73 atoms, at least 33 paths, minima and saddles relaxed again with 217 atoms): 36 min on 16 vCPUs (AMD EPYC).", "The learned potential PET-OMat, finite-difference Hessian to precondition DFT's steps, 2 runs (73 atoms): 52 s each on 4 vCPUs (AMD EPYC).", "Together these used 18 vCPU-hours."]}}